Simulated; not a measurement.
{"formula": "Ba2Mg5In5", "space_group": "Pmmm", "property": "relaxed structure and formation energy", "method": {"name": "r²SCAN", "program": "dft", "known_error": "On alloys and other crystals with few anions or none in our tests, it missed measured formation enthalpies by 0.05 eV per atom and volumes by 1.5% on average. Its competing phases and elements may have used any of our builds. Put on one zero, their energies agreed within 0.13 meV per atom in nine of ten, but about one magnetic run in fifty ended in another state."}, "notes": ["A learned potential took the relaxation's first steps, and DFT finished it. No distortion of lower symmetry was looked for, except any that an order of spins or orbitals brings, so the crystal may be unstable against one.", "The hull is built from a list of measured and predicted phases of these elements, in the same method. Most of those were relaxed by a learned potential and then loosely by DFT, which in a few left the potential's cell as it was.", "The states at the Fermi level are averaged over about 0.1 eV.", "A label such as Ba1 counts that element's sites, in the structure's order.", "The formation energy is relative to bcc Ba, hcp Mg and tetragonal In.", "Our list of phases has no other structure of this formula, so none was compared."], "values": {"formation_energy_eV_per_atom": -0.3, "energy_above_hull_meV_per_atom": 91, "cohesive_energy_eV_per_atom": 2.35, "band_gap_eV": 0.0, "states_at_fermi_level_per_eV_per_atom": 0.42, "unenhanced_sommerfeld_coefficient_mJ_per_K2_per_mol_of_atoms": 0.99, "density_g_per_cm3": 4.69, "volume_Å3_per_atom": 28.62, "magnetic_order": "none", "dimensions_of_bonding": 3, "is_polar": false, "nearest_neighbours_Å": {"Mg–In": 2.99, "In–In": 3.11, "Ba–In": 3.64}, "neighbours": {"Ba1": "10 In (2 at 3.73, 4 at 3.76 and 4 at 3.99 Å), 8 Mg at 4.01 Å and 2 Ba at 4.78 Å", "Ba2": "6 In (2 at 3.64 and 4 at 3.71 Å) and 12 Mg (4 at 3.99 and 8 at 4.04 Å)", "Mg1": "4 In at 3.06 Å, 4 Mg at 3.24 Å and 4 Ba at 3.99 Å [icosahedron]", "Mg2": "5 In (2 at 2.99, 2 at 3.01 and 1 at 3.23 Å), 3 Mg (1 at 3.17, 1 at 3.21 and 1 at 3.24 Å) and 4 Ba (2 at 4.01 and 2 at 4.04 Å) [icosahedron]", "In1": "4 In at 3.11 Å, 4 Mg at 3.23 Å and 4 Ba at 3.99 Å [icosahedron]", "In2": "6 Mg (4 at 3.01 and 2 at 3.06 Å), 2 In at 3.63 Å and 3 Ba (2 at 3.71 and 1 at 3.73 Å)", "In3": "4 Mg at 2.99 Å, 4 In (2 at 3.11 and 2 at 3.63 Å) and 3 Ba (1 at 3.64 and 2 at 3.76 Å)"}, "lowest_mixture_of_other_formulas": [{"formula": "BaMg2In2", "space_group": "I4/mmm", "share_of_atoms": 0.492, "formation_energy_eV_per_atom": -0.421, "structure_is_from": "the Materials Project"}, {"formula": "Ba3Mg20In14", "space_group": "Pm-3m", "share_of_atoms": 0.28, "formation_energy_eV_per_atom": -0.278, "structure_is_by_analogy": true}, {"formula": "Ba2Mg3In5", "space_group": "P-4m2", "share_of_atoms": 0.227, "formation_energy_eV_per_atom": -0.463, "structure_is_by_analogy": true}], "energy_above_that_mixture_meV_per_atom": 91}, "structure": {"cell": {"a": 4.781, "b": 6.379, "c": 11.262}, "sites": [["Ba", "1a", 0, 0, 0], ["Ba", "1g", 0, 0.5, 0.5], ["Mg", "1d", 0.5, 0, 0.5], ["Mg", "4v", 0.5, 0.2483, 0.2488], ["In", "1f", 0.5, 0.5, 0], ["In", "2q", 0, 0, 0.331], ["In", "2r", 0, 0.5, 0.1764]], "relaxed_in": "r²SCAN", "before_relaxation": {"source": "a calculated one from the Alexandria database", "space_group": "Pmmm", "cell": {"a": 4.843, "b": 6.348, "c": 11.362}, "sites": [["Ba", "1a", 0, 0, 0], ["Ba", "1g", 0, 0.5, 0.5], ["Mg", "1d", 0.5, 0, 0.5], ["Mg", "4v", 0.5, 0.2479, 0.2487], ["In", "1f", 0.5, 0.5, 0], ["In", "2q", 0, 0, 0.3312], ["In", "2r", 0, 0.5, 0.1779]]}}, "notes_on_the_results": {"notes": ["No moments survive from a start with parallel spins."]}, "run_times": {"relaxation_and_ground_state": ["The learned potential PET-MAD, first guess at the structure, which DFT may not use (12 atoms): 14 s on 4 vCPUs (AMD EPYC).", "r²SCAN single point, 3 runs (12 atoms): from 11 s (108 k-points, light settings) to 22 s (108 k-points, spin-polarised, light settings) on 4 vCPUs (AMD EPYC), summing to 55 s.", "r²SCAN single point (12 atoms, 288 k-points): 8 s on 16 vCPUs (AMD EPYC).", "r²SCAN relaxation (12 atoms, 120 k-points, 5 steps): 14 s on 16 vCPUs (Intel Xeon).", "r²SCAN single point with band energies (12 atoms, 126 k-points, bands at 150 k-points): 12 s on 16 vCPUs (AMD EPYC).", "Together these used 14 vCPU-minutes."]}}